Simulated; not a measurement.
{"formula": "NaZn2BO4", "space_group": "I-42m", "property": "effective masses", "method": {"name": "r²SCAN without spin–orbit coupling or phonons, as the bare bands' conductivity masses, averaged over each edge's carriers at 300 K", "program": "The DFT code and BoltzTraP2 26.3.1", "known_error": "In our tests against HSE06 with spin–orbit coupling, r²SCAN's mean masses were 8% off for the electrons of 12 semiconductors and 13% off for the holes of nine, which were mostly too light."}, "notes": ["A carrier's mass is the harmonic mean over directions.", "The distance to the next band is the least at one k-point, among the states within 0.1 eV of the edge.", "Coordinates of k are in the reciprocal axes of the conventional cell.", "The remaining notes are on the crystal's structure and ground state.", "The gap in r²SCAN is typically 20 to 30% too narrow, by our tests."], "values": {"electron_mass_mₑ": 0.37, "electron_density_of_states_mass_mₑ": 0.36, "effective_density_of_conduction_states_at_300_K_per_cm3": 5.4e+18, "conduction_bottom_at": "Γ", "distance_to_the_next_conduction_band_eV": 4.56, "hole_mass_mₑ": 1.9, "hole_masses_by_direction_mₑ": {"in the ab plane": 2.2, "along c": 1.5}, "hole_density_of_states_mass_mₑ": 3.2, "effective_density_of_valence_states_at_300_K_per_cm3": 1.4e+20, "valence_top_at": "zone-boundary point k = (0.5, 0.5, 0)", "distance_to_the_next_valence_band_eV": 0.32}, "structure": {"cell": {"a": 4.78, "c": 6.981}, "sites": [["Na", "2a", 0, 0, 0], ["Zn", "4d", 0, 0.5, 0.25], ["B", "2b", 0, 0, 0.5], ["O", "8i", 0.1827, 0.1827, 0.3811]], "relaxed_in": "r²SCAN", "starting_structure": "a calculated one from the Alexandria database"}, "ground_state": {"method": "r²SCAN", "program": "dft", "energy_above_hull_meV_per_atom": 33, "magnetic_order": "none"}, "run_times": {"this_property": ["r²SCAN single point with band energies, 6 runs (8 atoms, 5×5×5 k-mesh): from 5 s (bands at 66 k-points) to 34 s (bands at 320 k-points) on 4 vCPUs (Intel Xeon), summing to 86 s.", "BoltzTraP2, band interpolation and Boltzmann transport (8 atoms, 3 bands, 585 irreducible k-points): 27 s on 4 vCPUs (Intel Xeon).", "Together these used 7.5 vCPU-minutes."]}}